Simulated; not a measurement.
{"material": "amorphous Si₉₅Al₅ oxynitride with 50% N", "nominal_atomic_percent": {"Al": 1.94, "N": 30.62, "O": 30.62, "Si": 36.82}, "how_its_cells_were_made": "The learned potential PET-MAD-S 1.6 cooled 6 melts of about 98 atoms (starting temperature 4000 to 4300 K) at 87 to 94 K/ps, with its pressure corrected to DFT's, to 45% of their starting temperature, and then to 300 K in a few ps. VASP, in r²SCAN+rVV10 without spin, then relaxed each glass's atoms and volume at 0 K. Springs kept the hot anions from pairing. So fast a quench leaves more disorder than a real glass has, and the composition may really crystallise or unmix.", "cell": "Number 3 of 6. One cell's values scatter about the glass's.", "atoms_in_the_cell": {"Al": 2, "N": 30, "O": 30, "Si": 36}, "structure": {"method": "A learned potential's quench, last relaxed in r²SCAN+rVV10 by our DFT code.", "cubic_cell_side_angstrom": 10.49, "positions_angstrom": {"Al": [[5.51, 5.88, 6.91], [8.16, 8.96, 2.75]], "N": [[2.81, 8.09, 5.54], [6.63, 4.27, 6.83], [0.56, 6.52, 5.74], [9.77, 5.96, 0.34], [2.15, 9.77, 9.53], [9.15, 0.83, 5.38], [0.61, 1.73, 7.21], [5.4, 5.94, 10.21], [2.76, 7.53, 10.49], [1.31, 0.66, 1.34], [9.27, 8.2, 4.58], [10.31, 5.71, 3.21], [7.76, 7.68, 9.61], [8.32, 2.16, 7.98], [1.24, 3.78, 1.61], [5.2, 8.88, 10.08], [2.57, 5.75, 3.61], [4.35, 7.46, 3.36], [1.89, 2.3, 9.69], [8.38, 8.65, 6.83], [9.41, 3.75, 6.06], [10.16, 8.38, 9.41], [4.05, 2.39, 4.97], [1.8, 7.18, 8.01], [9.12, 7.84, 1.75], [0.59, 9.43, 6.39], [3.88, 10.06, 1.29], [6.56, 3.63, 1.35], [6.22, 6.82, 5.48], [2.53, 5.0, 9.67]], "O": [[3.05, 0.16, 6.48], [1.24, 7.99, 3.47], [5.71, 7.24, 7.96], [10.13, 2.19, 3.03], [1.46, 1.21, 4.87], [6.74, 9.33, 1.79], [9.68, 5.69, 8.08], [8.04, 10.22, 9.01], [1.41, 4.33, 7.44], [10.42, 3.78, 9.67], [8.31, 1.83, 0.26], [5.71, 1.7, 7.15], [10.27, 0.73, 9.56], [7.06, 8.54, 4.11], [7.7, 5.75, 2.38], [3.82, 5.44, 7.18], [1.48, 3.61, 4.24], [5.05, 9.43, 5.17], [9.27, 10.26, 2.92], [5.9, 3.24, 9.24], [2.95, 10.04, 3.73], [2.61, 1.9, 2.81], [7.53, 3.91, 4.15], [7.81, 4.71, 9.64], [3.74, 5.26, 1.47], [3.25, 2.51, 7.58], [5.93, 1.05, 0.76], [8.54, 5.95, 5.76], [5.35, 4.91, 3.44], [7.59, 1.68, 2.87]], "Si": [[9.19, 7.59, 0.09], [6.68, 2.88, 7.83], [0.98, 2.16, 2.14], [9.38, 5.0, 9.53], [3.51, 9.08, 10.41], [1.35, 0.48, 6.3], [4.28, 1.96, 6.5], [2.7, 7.41, 3.96], [1.41, 8.16, 9.38], [8.57, 8.75, 8.54], [9.47, 2.12, 6.64], [1.44, 3.83, 10.39], [8.99, 1.16, 3.6], [9.23, 6.16, 1.96], [6.05, 7.46, 9.5], [1.26, 4.77, 3.1], [2.46, 5.54, 8.01], [5.55, 8.01, 4.48], [6.79, 4.49, 2.83], [1.42, 7.82, 6.49], [5.6, 9.95, 0.92], [1.3, 0.71, 10.1], [7.1, 1.99, 1.34], [3.48, 9.62, 5.23], [4.13, 5.78, 2.94], [8.73, 1.15, 9.35], [2.52, 2.38, 4.43], [1.72, 2.75, 8.01], [10.05, 5.32, 6.54], [2.75, 0.26, 2.28], [9.45, 9.53, 5.74], [6.34, 4.44, 10.29], [3.64, 6.0, 0.05], [7.83, 4.41, 5.65], [0.03, 7.14, 4.18], [7.82, 7.56, 5.51]]}}, "density": {"method": "The volume that VASP's r²SCAN+rVV10 gave after the learned potential's quench.", "known_error": "It was 4% from the measured density (root mean square) in 45 oxide glasses and dense films.", "g_per_cm3": 2.83}, "thermal_conductivity": {"method": "Calculated by the harmonic theory of Allen and Feldman, in r²SCAN+rVV10 without spin, by our plane-wave PAW DFT code. That relaxed the cell's atoms again at its volume, to 0.003 eV/Å, and found its force constants by perturbation theory, at 500 eV and Γ. They were interpolated to 4×4×4 wavevectors, with the long-ranged forces of the Born charges. A mode's diffusivity sums its couplings to the others by the heat flux, and we gave that sum's delta function a Gaussian's standard deviation of 1.8 meV, which is four spacings of the lower half of the modes. The modes have Bose–Einstein statistics, and the structure is frozen at every temperature. Anharmonicity, the long free paths of sound waves, any electrons' heat and a film's interfaces are left out.", "known_error": "It usually reads low, and it failed its check on films. For about 55 bulk oxide glasses at room temperature, it gave a median 0.8 of the measured value, and 0.65 to 1.1 for eight in ten. About a quarter of those were measured as diffusivities, which we multiplied by our own heat capacities. For 19 oxide and nitride films the median was 0.8 too, but that range was 0.5 to 1.6, and it predicted the changes between one laboratory's films no better than assuming none. In–Zn and In–Ga–Zn oxides read 0.45 to 0.75, and no oxide of Hf or Zr could be checked. Other temperatures are nearly unchecked, and the cold values can be much lower still, as Si₃N₄'s was at 100 K.", "cautions": ["Some of these results are doubtful; see the notes after them."], "at_300_k_w_per_m_k": 1.18, "along_x_y_and_z_at_300_k_w_per_m_k": [1.24, 1.16, 1.13], "by_temperature_w_per_m_k": {"100 K": 0.45, "150 K": 0.706, "200 K": 0.905, "250 K": 1.06, "300 K": 1.18, "400 K": 1.34, "500 K": 1.44, "600 K": 1.51}, "notes_on_the_results": {"cautions": ["In this cell, halving or doubling the Gaussian changes the value at 100 K by 11%."]}}, "dielectric_response": {"method": "Perturbation theory in r²SCAN+rVV10 by our DFT code, on a shifted 2×2×2 mesh, with the ions' part from the harmonic modes at Γ. One soft mode can dominate that part in a cell.", "known_error": "These weren't themselves checked against measurements. In 356 oxide cells both constants were a median 2% above those of a method in VASP, whose static constant erred by about 25% against measured oxides. That one was 1.6 to 1.8 times too high for five of nine films with much La or Zr, and only 0.4 to 0.6 of the four highest measured constants, those of Nb₂O₅, SrTa₂O₆, LaLuO₃ and a bismuth borate.", "electronic_dielectric_constant": 3.19, "static_dielectric_constant": 7.79, "mean_born_charges_e": {"Al": 2.94, "N": -2.21, "O": -1.87, "Si": 3.24}}, "run_times": ["r²SCAN+rVV10 relaxation, perturbation theory with a field and Allen–Feldman sums in our DFT code (98 atoms): 320 s on 16 vCPUs (AMD EPYC)."]}